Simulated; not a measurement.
{"material": "amorphous SiO₂/largely crystalline HfO₂ with an oxide layer of 75% Ti and 25% Ta", "family": "dipole layers between amorphous silica and largely crystalline hafnia", "design": {"dopant": "Ti", "codopant": "Ta", "share": 25}, "added_cations_1e14_per_cm2": {"Ta": 1.81, "Ti": 5.44}, "method": "Learned potentials made this structure. NEP89 quenched the two films, and PET-MAD relaxed them, and then, with every mass set to 25 u, melted the middle of the stack at 5000 K, held it at 3200 K for 4.5 ps, cooled it to 1400 K in 9 ps and then to 100 K, and relaxed it. r²SCAN at 500 eV (PAW, Γ point, dipole correction) then relaxed it for up to 12 steps, towards 0.12 eV/Å. Atoms tagged 0 stayed where the potentials put them, and those tagged 2 moved as one body. The undoped stacks' and crystalline oxides' values were calculated beforehand in the DFT code, with the same PAW files. A threshold shift is the vacuum step of a blank, which is the same stack with a layer of HfO₂, less this stack's.", "check_against_measurements": "This method missed its check: for six elements, differences between mean shifts were 0.32 V off, where 0.25 was allowed and predicting no change gives 0.44. That supports a large change's direction, and not its size. The other quantities are unchecked. Measured with Ti alone, in other stacks: about +0.25 V for 1 nm of its oxide (Maeng et al., Applied Physics Letters 96, 082905, 2010).", "limits": "There is no silicon channel, gate metal or fixed charge, and the layer was put at the interface by hand. The potentials have no explicit long-range electrostatics. PET-MAD's energies favour large dipoles more than r²SCAN's do, so it probably exaggerates differences between layers. The slab's free faces can set its gap. The melt's height is fixed by an assumed volume for each oxide, which the added thickness mostly repeats.", "note": "This is one small glass. Its step scatters from glass to glass by 0.6 to 1.2 V, depending on the layer, so only the mean of many is a prediction. A state's shares are as the DFT code divides it among the atoms, and another division would give other shares.", "zero_of_the_shifts": "The blank only adds HfO₂ to HfO₂, which should shift nothing, yet its vacuum step lies 0.26 ± 0.05 V from that of the stack with no layer, for an unknown cause. So the zero of these shifts is unsure by about that much, and those from the blank were mostly more negative than the measured ones.", "threshold_shift_of_all_cells_V": {"mean": -0.002, "standard_error": 0.066, "cells": 128, "mean_from_the_stack_with_no_layer": 0.263}, "r2SCAN": {"vacuum_step_hafnia_less_silica_eV": -1.893, "slab_gap_eV": 3.611, "highest_filled_state_shares": {"Si": 0.0, "O": 0.96, "Hf": 0.02, "Ta": 0.01, "Ti": 0.02}, "lowest_empty_state_shares": {"Si": 0.01, "O": 0.19, "Hf": 0.01, "Ta": 0.02, "Ti": 0.78}, "threshold_shift_V": 0.474, "largest_force_left_eV_per_angstrom": 0.11, "dopants": {"Ta": {"effective_coordination_number": 5.53, "oxygen_bond_angstrom": 1.975, "share_of_its_oxygens_on_Si": 0.0, "share_of_its_oxygens_on_Hf": 0.58}, "Ti": {"effective_coordination_number": 4.27, "oxygen_bond_angstrom": 1.86, "share_of_its_oxygens_on_Si": 0.17, "share_of_its_oxygens_on_Hf": 0.48}}, "Si_O_Si_bridges": 45, "oxygens_on_one_Si": 6, "O_O_bonds": 0}, "structure_from_the_learned_potentials": {"cell_angstrom": [10.5, 10.5, 29.0], "elements": "Si O O Si Si Si Si O O Si Si O Si O O O O O O Si O O Si O O O O Si O Si O Si O O O O O O Si O O O Si O Si O Si Si O Si O Si Si O O Si O O O O O O O Si O Si O O O O O O O O O Hf Hf Hf O O O Hf O Hf O Hf O Hf Hf Hf O O O Hf O O Hf Hf O O Hf Hf O O O Hf O O Hf O O Hf O O O O O Hf Hf O O Hf O O Hf O O Hf Hf O O O O O O O O O O O Hf O O O Ta Ti O O O Ti O O O Ta Ti O O O O O O Ti Ti Ti O O O O O", "tags": "0001100000110101011101100110010111110111010011111000110111100100101010101212122222122221221121121121212111221112112121221122122221112112112111221111111111111111111111111", "positions_angstrom": [[0.76, 0.581, 5.836], [4.452, 4.374, 8.002], [8.65, 3.185, 6.725], [3.724, 3.438, 12.085], [10.006, 5.107, 10.29], [4.683, 7.5, 6.535], [5.706, 1.906, 5.928], [0.191, 9.733, 6.542], [2.17, 0.05, 5.183], [8.631, 1.666, 6.136], [6.14, 6.884, 10.517], [4.566, 6.915, 10.21], [9.533, 9.768, 7.685], [8.053, 5.844, 15.985], [4.379, 6.017, 5.922], [0.689, 4.455, 11.219], [1.183, 1.844, 6.761], [1.479, 0.413, 10.788], [8.79, 5.192, 11.32], [7.816, 1.321, 12.034], [5.341, 3.475, 5.664], [5.584, 10.0, 9.206], [7.505, 4.535, 12.013], [3.704, 10.429, 7.438], [3.813, 7.754, 7.891], [4.112, 10.075, 11.38], [10.449, 6.631, 9.934], [9.352, 4.511, 7.329], [2.787, 3.875, 6.025], [1.318, 5.186, 12.548], [4.206, 8.718, 5.545], [7.517, 4.584, 15.182], [10.129, 10.101, 9.142], [7.516, 4.782, 13.593], [0.708, 4.98, 14.027], [6.649, 0.502, 11.273], [7.197, 1.58, 5.386], [6.32, 8.37, 11.214], [3.283, 4.263, 9.133], [6.336, 5.526, 11.404], [8.646, 0.603, 7.378], [3.999, 3.844, 10.523], [1.56, 3.396, 6.972], [2.054, 3.38, 8.518], [3.28, 7.168, 9.297], [2.831, 4.656, 12.641], [0.83, 7.619, 10.872], [3.054, 0.769, 10.938], [2.155, 8.085, 10.03], [7.62, 7.162, 7.684], [9.89, 1.242, 5.143], [4.726, 0.668, 8.468], [5.659, 9.819, 10.837], [3.057, 1.964, 12.022], [8.622, 8.436, 7.681], [10.434, 10.382, 10.707], [7.096, 6.822, 9.194], [3.748, 1.343, 9.568], [7.502, 1.564, 19.791], [9.582, 4.357, 8.925], [0.354, 4.46, 6.693], [10.451, 8.88, 11.33], [4.675, 0.869, 5.208], [4.265, 4.461, 6.377], [9.294, 0.816, 11.435], [3.661, 10.243, 5.813], [2.572, 5.722, 9.193], [8.454, 5.859, 7.1], [1.215, 6.82, 12.268], [5.608, 1.663, 7.545], [7.557, 2.922, 11.716], [6.298, 7.531, 6.797], [1.733, 6.807, 18.348], [6.559, 1.6, 23.855], [7.472, 8.872, 19.465], [5.121, 1.599, 22.329], [8.704, 10.439, 19.786], [10.376, 5.094, 22.325], [6.233, 10.348, 22.042], [9.004, 5.093, 23.793], [3.707, 6.854, 21.85], [10.371, 1.599, 22.326], [9.67, 2.836, 18.179], [5.119, 8.6, 22.335], [3.705, 10.352, 21.847], [7.706, 10.348, 23.427], [8.966, 3.339, 21.842], [3.299, 6.873, 19.761], [7.709, 6.847, 23.428], [7.71, 3.344, 23.425], [9.364, 0.546, 15.44], [5.229, 10.388, 18.386], [3.748, 8.604, 23.807], [3.387, 3.35, 19.784], [7.183, 3.515, 18.203], [8.959, 6.849, 21.843], [3.535, 10.355, 19.687], [0.802, 8.694, 18.424], [1.307, 8.599, 23.854], [2.371, 1.54, 20.041], [2.456, 6.849, 23.432], [8.581, 3.4, 19.742], [6.242, 3.347, 22.034], [0.411, 8.592, 16.31], [8.432, 3.27, 15.521], [5.982, 1.811, 18.324], [0.993, 3.347, 22.034], [6.565, 5.095, 23.855], [0.889, 1.557, 18.61], [4.655, 3.425, 18.181], [7.199, 8.919, 16.469], [2.458, 3.347, 23.428], [2.077, 10.383, 18.172], [4.854, 8.507, 20.011], [0.986, 6.849, 22.041], [4.843, 5.051, 20.235], [0.984, 10.35, 22.041], [8.525, 7.032, 19.693], [2.454, 10.35, 23.431], [9.0, 8.599, 23.798], [9.663, 7.237, 18.074], [6.841, 0.208, 15.267], [3.749, 1.599, 23.804], [3.714, 3.345, 21.846], [5.989, 5.111, 18.586], [6.234, 6.85, 22.044], [1.313, 5.096, 23.854], [10.37, 8.6, 22.327], [5.125, 5.096, 22.33], [7.528, 5.216, 19.995], [9.998, 10.428, 18.272], [2.31, 8.663, 19.937], [8.956, 10.35, 21.84], [1.804, 3.397, 18.464], [4.435, 8.669, 16.8], [6.56, 8.598, 23.857], [4.85, 1.682, 20.148], [5.44, 1.663, 15.891], [1.307, 1.602, 23.856], [10.035, 8.604, 20.187], [8.793, 7.626, 16.253], [10.105, 1.604, 20.268], [3.753, 5.098, 23.799], [8.999, 1.594, 23.8], [5.757, 8.417, 18.133], [1.191, 3.786, 15.381], [0.644, 1.988, 16.487], [7.539, 1.036, 17.145], [7.04, 6.876, 18.167], [4.718, 3.167, 15.096], [9.568, 7.494, 14.444], [10.078, 5.072, 19.914], [2.998, 3.611, 15.498], [0.766, 0.749, 14.882], [9.048, 1.982, 16.606], [0.848, 2.326, 13.992], [4.631, 6.7, 18.241], [2.312, 5.121, 20.051], [2.562, 0.225, 15.327], [0.594, 4.833, 16.744], [7.571, 0.985, 13.596], [0.948, 5.099, 18.564], [3.726, 9.291, 15.224], [0.763, 8.145, 14.525], [5.309, 9.749, 14.46], [0.601, 9.746, 13.722], [5.952, 4.394, 15.684], [4.865, 3.251, 13.253], [2.652, 7.986, 14.586]]}, "structure_after_r2SCAN": {"cell_angstrom": [10.5, 10.5, 29.0], "elements": "Si O O Si Si Si Si O O Si Si O Si O O O O O O Si O O Si O O O O Si O Si O Si O O O O O O Si O O O Si O Si O Si Si O Si O Si Si O O Si O O O O O O O Si O Si O O O O O O O O O Hf Hf Hf O O O Hf O Hf O Hf O Hf Hf Hf O O O Hf O O Hf Hf O O Hf Hf O O O Hf O O Hf O O Hf O O O O O Hf Hf O O Hf O O Hf O O Hf Hf O O O O O O O O O O O Hf O O O Ta Ti O O O Ti O O O Ta Ti O O O O O O Ti Ti Ti O O O O O", "tags": "0001100000110101011101100110010111110111010011111000110111100100101010101212122222122221221121121121212111221112112121221122122221112112112111221111111111111111111111111", "positions_angstrom": [[0.76, 0.581, 5.836], [4.452, 4.374, 8.002], [8.65, 3.185, 6.725], [3.817, 3.504, 12.065], [10.047, 5.182, 10.231], [4.683, 7.5, 6.535], [5.706, 1.906, 5.928], [0.191, 9.733, 6.542], [2.17, 0.05, 5.183], [8.631, 1.666, 6.136], [6.171, 6.956, 10.52], [4.593, 6.997, 10.235], [9.533, 9.768, 7.685], [8.422, 6.04, 15.796], [4.379, 6.017, 5.922], [0.719, 4.526, 11.17], [1.183, 1.844, 6.761], [1.551, 0.502, 10.772], [8.834, 5.348, 11.247], [7.922, 1.441, 11.915], [5.341, 3.475, 5.664], [5.617, 10.033, 9.214], [7.579, 4.633, 11.928], [3.704, 10.429, 7.438], [3.813, 7.754, 7.891], [4.182, 10.116, 11.394], [10.502, 6.697, 9.847], [9.352, 4.511, 7.329], [2.787, 3.875, 6.025], [1.386, 5.272, 12.466], [4.206, 8.718, 5.545], [7.799, 4.765, 15.086], [10.192, 10.12, 9.107], [7.672, 4.869, 13.502], [0.78, 5.138, 13.951], [6.722, 0.58, 11.258], [7.197, 1.58, 5.386], [6.394, 8.435, 11.21], [3.288, 4.269, 9.127], [6.365, 5.597, 11.401], [8.646, 0.603, 7.378], [4.049, 3.862, 10.494], [1.56, 3.396, 6.972], [2.054, 3.38, 8.518], [3.313, 7.192, 9.306], [2.889, 4.714, 12.581], [0.873, 7.691, 10.788], [3.133, 0.816, 10.952], [2.194, 8.165, 9.965], [7.62, 7.162, 7.684], [9.89, 1.242, 5.143], [4.726, 0.668, 8.468], [5.731, 9.883, 10.843], [3.224, 1.994, 12.058], [8.622, 8.436, 7.681], [10.518, 10.45, 10.655], [7.102, 6.842, 9.191], [3.784, 1.378, 9.566], [7.809, 1.813, 19.584], [9.582, 4.357, 8.925], [0.354, 4.46, 6.693], [10.516, 8.951, 11.291], [4.675, 0.869, 5.208], [4.265, 4.461, 6.377], [9.383, 0.922, 11.329], [3.661, 10.243, 5.813], [2.608, 5.741, 9.232], [8.454, 5.859, 7.1], [1.321, 6.9, 12.165], [5.608, 1.663, 7.545], [7.642, 3.032, 11.584], [6.298, 7.531, 6.797], [2.068, 7.078, 18.115], [6.868, 1.878, 23.623], [7.778, 9.136, 19.231], [5.43, 1.877, 22.097], [9.015, 10.699, 19.553], [10.686, 5.372, 22.093], [6.543, 10.626, 21.81], [9.313, 5.371, 23.561], [4.017, 7.132, 21.617], [10.68, 1.876, 22.094], [9.963, 3.042, 17.954], [5.428, 8.878, 22.102], [4.015, 10.63, 21.614], [8.016, 10.625, 23.195], [9.275, 3.617, 21.609], [3.624, 7.136, 19.531], [8.018, 7.125, 23.195], [8.019, 3.622, 23.193], [9.741, 0.741, 15.257], [5.54, 10.631, 18.188], [4.057, 8.882, 23.575], [3.697, 3.619, 19.559], [7.48, 3.744, 18.009], [9.268, 7.127, 21.61], [3.834, 10.612, 19.46], [1.113, 8.948, 18.201], [1.616, 8.877, 23.622], [2.688, 1.796, 19.824], [2.766, 7.127, 23.199], [8.886, 3.647, 19.512], [6.552, 3.625, 21.802], [0.717, 8.81, 16.077], [8.698, 3.44, 15.39], [6.274, 2.063, 18.116], [1.302, 3.624, 21.802], [6.874, 5.373, 23.622], [1.209, 1.814, 18.401], [4.943, 3.677, 17.949], [7.466, 9.142, 16.238], [2.768, 3.625, 23.196], [2.388, 10.632, 17.954], [5.162, 8.754, 19.789], [1.295, 7.127, 21.809], [5.161, 5.33, 19.984], [1.293, 10.628, 21.808], [8.82, 7.301, 19.466], [2.764, 10.628, 23.199], [9.309, 8.877, 23.565], [9.977, 7.495, 17.862], [6.995, 0.409, 15.106], [4.059, 1.877, 23.571], [4.024, 3.623, 21.613], [6.306, 5.364, 18.316], [6.544, 7.128, 21.811], [1.622, 5.374, 23.622], [10.68, 8.878, 22.095], [5.435, 5.374, 22.098], [7.842, 5.483, 19.736], [10.304, 10.694, 18.028], [2.619, 8.922, 19.721], [9.265, 10.628, 21.608], [2.098, 3.661, 18.282], [4.737, 8.95, 16.565], [6.869, 8.876, 23.625], [5.158, 1.957, 19.922], [5.68, 1.906, 15.776], [1.616, 1.88, 23.623], [10.342, 8.881, 19.955], [9.078, 7.856, 16.048], [10.417, 1.865, 20.044], [4.062, 5.376, 23.567], [9.309, 1.872, 23.568], [6.056, 8.667, 17.899], [1.442, 3.994, 15.266], [1.002, 2.23, 16.292], [7.823, 1.214, 16.96], [7.362, 7.14, 17.914], [4.971, 3.45, 15.038], [9.798, 7.783, 14.23], [10.387, 5.329, 19.705], [3.262, 3.906, 15.396], [1.101, 0.98, 14.672], [9.342, 2.121, 16.427], [1.155, 2.568, 13.81], [4.944, 6.965, 17.992], [2.624, 5.398, 19.85], [2.896, 0.462, 15.138], [0.854, 5.077, 16.604], [7.792, 1.189, 13.504], [1.262, 5.384, 18.384], [3.973, 9.479, 14.984], [1.024, 8.367, 14.285], [5.534, 9.967, 14.196], [0.939, 9.988, 13.501], [6.247, 4.662, 15.667], [5.018, 3.445, 13.194], [2.907, 8.153, 14.381]]}, "run_times": ["melt and quench of 2 cells with the learned potential PET-MAD, 64 runs (169 atoms): 2,321 to 8,262 s each on 4 vCPUs (AMD EPYC, Intel Xeon).", "r²SCAN relaxation, 128 runs (169 atoms): 108 to 1,834 s each on 16 vCPUs (AMD EPYC, Intel Xeon).", "HSE06 single point, 4 runs (169 atoms): 456 to 996 s each on 16 vCPUs (AMD EPYC, Intel Xeon)."]}